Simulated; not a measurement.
{"title": "Ligand's substitution by a radical, on α-cristobalite SiO₂(101) with 4.9 single silanols per nm²: first InMe₃ binds at O–H and loses Me as CH₄; and in this step the radical OH replaces the grafted group's Me, which leaves as a radical", "sort": "ligand's substitution by a radical", "process": "Steps of this sort occur in a plasma's half-cycle of atomic layer deposition. These molecules and this surface are one of many combinations that were calculated for comparison, and need not be a working process.", "equation": "O–InMe₂* + OH → O–InMe(OH)* + Me", "notation": "A star marks what is bound to the surface. The atoms before a grafted atom count the surface's hydrogens that its ligands have taken, and it may be bonded to more. Me is methyl.", "surface": "α-cristobalite SiO₂(101) with 4.9 single silanols per nm², carrying the product of O–H* + InMe₃ → O–InMe₂* + CH₄. Its In atom is bonded to one O and one OH of the face's own", "molecules": ["InMe₃, trimethylindium (TMIn)", "OH, hydroxyl radical"], "series": [{"series": "on several surfaces: first InMe₃ binds at X–H and loses Me as CH₄; and in this step the radical OH replaces the grafted group's Me, which leaves as a radical", "what_changes": "the surface", "here": "α-cristobalite SiO₂(101) with 4.9 single silanols per nm²"}, {"series": "on α-cristobalite SiO₂(101) with 4.9 single silanols per nm²: first MMe₃ binds at O–H and loses Me as CH₄; and in this step the radical OH replaces the grafted group's Me, which leaves as a radical", "what_changes": "the central atom M", "here": "In"}, {"series": "on α-cristobalite SiO₂(101) with 4.9 single silanols per nm²: first InMe₃ binds at O–H and loses Me as CH₄; and in this step the radical R replaces the grafted group's Me, which leaves as a radical", "what_changes": "the radical R", "here": "OH"}], "method": {"slab": "The slab was cut from the bulk crystal, with two sheets of tetrahedra. Its lowest layers are held at the bulk's places, and their cut bonds are capped with H. Its top was annealed with the learned potential PET-MAD-S 1.6, and r²SCAN+rVV10 then chose among several forms. The cell has r²SCAN+rVV10's own lattice constants. For this record DFT relaxed all but the 40 held atoms of the slab's 120 (InSi₃₂C₂H₂₁O₆₄), in a periodic cell of 12.86 by 12.86 Å at 99° (1.63 nm²) that is 25 Å high. Any DFT that went into making the slab beforehand, as for its lattice constants, was done in our DFT code, another plane-wave PAW code.", "dft": "Plane-wave PAW DFT in VASP 6.6.1, with a cutoff of 500 eV, the Γ point alone, Gaussian smearing of 0.01 eV and a dipole correction. Each gas is one molecule in a box, at the same cutoff. The PAW datasets are VASP's C_GW_new, H_GW, In_d, O_GW_new and Si, whose projectors are applied in real space on slabs. Structures were converged on r²SCAN+rVV10's own forces, to 0.03 eV/Å unless a doubt says otherwise, by our optimiser, in which a learned potential only chooses the next point. Each energy is then a single point from a fresh start, with its total moment held at a whole number. Where a closed shell on a slab had orbitals that polarise easily, or a narrow gap, a start with opposed moments was tried too, and a triplet if that won, if the gap was narrow or, in r²SCAN+rVV10, if one atom had filled and empty levels close together. A molecule with a small gap was tried at other total moments. Other methods began from r²SCAN+rVV10's moments, and on a slab kept an open shell's total. The lowest state is given, and that search can miss a lower one. The values in HSE06-D3(BJ), rev-vdW-DF2 and RPBE are such single points on r²SCAN+rVV10's structures, and not those methods' own minima or saddles. RPBE has no dispersion term, so can put a state that dispersion binds, as it does a large adsorbed molecule, far too high. Short launches in RPBE start each run, seed its spins, and print the charges of r²SCAN+rVV10's orbitals, which they then hold still. Their energies and forces, of which VASP can warn, aren't used.", "search": "Paths were searched with the potential PET-MAD (PET-MAD-S 1.6, learned from r²SCAN without spin), with D3(BJ) added. From 2 choices of reacting atoms it relaxed 288 poses with the bonds half made, tried to climb from 33 of them to saddles, and drove the bonds from 20 other starts, and found 14 paths, repeats included. 2 of the lowest paths were then tried in DFT. The record gives one that runs downhill from the gas if there is one, and otherwise the lowest, preferring those without side reactions. A lower path, or another reaction altogether, may exist. Any barrier between the gas and the path's start wasn't searched for in DFT.", "clusters": "A value “on a cluster” is the slab's in HSE06-D3(BJ), plus the named method's less HSE06-D3(BJ)'s on C2H16InO4Si2, which is cut from each structure around the reacting atoms, with H on its 7 cut bonds. A gas is its own cluster. Those runs are PySCF's, all-electron and scalar-relativistic (X2C), with density fitting and no counterpoise correction. The functionals are in x2c-TZVPPall with added diffuse functions, and the VV10 and rVV10 terms are evaluated on densities that were converged without them. Whatever the cluster leaves out, such as most of a molecule's binding by dispersion, stays the hybrid's. As a test of the cut, the change from r²SCAN+rVV10 to HSE06-D3(BJ) in the reaction energy differs by 0.02 eV between cluster and slab, or 1% of that value. In six other cases, ωB97M-V's values on a cluster lay a mean 0.07 eV (6%) from its values on the whole slab in our DFT code, mostly binding more, and 0.19 eV (25%) for one adsorption.", "zero_point_terms": "They are harmonic, from the vibrations of 14 atoms at and around the reacting bonds, with all the others held. Each is for r²SCAN+rVV10's own states, and needn't suit a method whose value is between others. DFT's are from central differences of 0.03 Å, which soften the turning of an X–H, so that a free H₂'s or HF's reads up to about 200i cm⁻¹. "}, "known_errors": ["This sort of step hasn't been checked against measurements. Where 17 of our saddles' energies from the gas were set against experiments, mostly for small molecules on silicon and metals, r²SCAN+rVV10 was off by 0.38 eV on average (70% of their mean size), and too low in 16. On the same structures the error was 0.30 eV (55%) in rev-vdW-DF2, 0.28 eV (51%) in RPBE. These checks, and any counts of repeated searches, are from calculations in our DFT code, another code. On our DFT code's structures for 81 cases, VASP's barriers and energies differed from that code's by a mean 0.016 eV in r²SCAN+rVV10 (1.4% of their mean size), by 0.009 eV or less in HSE06-D3(BJ) and RPBE (under 1%), and by 0.031 eV in rev-vdW-DF2 (3%). In the 38 quickest of 64 cases that were repeated whole, r²SCAN+rVV10's values differed by a median 0.013 eV (1%). But three of those searches ended with another path or site, and had values up to fourfold, or 1.5 eV, apart.", "In 97 random steps of this kind, searched with one potential, a second search with twice the tries found a path more than 0.1 eV lower, or one with no barrier, in 16, where barriers averaged 0.9 eV. Three slower ones hadn't ended, and neither search can find a mechanism that wasn't among its routes.", "In our DFT code, a finer k-mesh moved barriers and reaction energies by under 0.01 eV on average (under 1%), and by 0.17 eV at most.", "Energies are electronic ones, extrapolated to no smearing, with no zero-point, thermal or entropy terms and no spin–orbit coupling. They hold for this slab and coverage, and the slab's size wasn't varied for this case."], "doubts": ["Some of these results are doubtful; see the notes after them."], "reacting_bonds": {"site_and_mechanism": "at the grafted In", "bonds_to_form": ["In112–O121"], "bonds_to_break": ["In112–C117"]}, "outcome": "No barrier was found along this path. DFT followed it downhill to the reacted state. It starts 1.37 eV below the reactants apart, with the gas's nearest atom 1.8 Å from one of the surface's. That took a rough scan of the bonds' lengths out of a shallow minimum, which rose by no more than 0.05 eV. The gas can also stay whole, as the adsorbed complex, and the barrier from that is unknown. The path's largest rise is from the path's end to the products apart.", "values": [{"quantity": "barrier from the path's start to its end", "definition": "No saddle was found, in r²SCAN+rVV10. The other methods didn't test that.", "eV": {"r²SCAN+rVV10": 0.0}}, {"quantity": "largest rise", "definition": "Each method's own largest rise from one state to a later one, between the reactants and the products, among the states that it calculated, but for the adsorbed complex. In r²SCAN+rVV10 it's from the path's end to the products apart.", "eV": {"r²SCAN+rVV10": 0.31, "HSE06-D3(BJ)": 0.27, "rev-vdW-DF2": 0.3, "RPBE": 0.03, "ωB97M-V on a cluster": 0.27}, "agreement": "The slab's 3 methods with dispersion span 0.04 eV, or 13% of r²SCAN+rVV10's value.", "zero_point_term_to_add_eV": {"r²SCAN+rVV10": -0.07}}, {"quantity": "adsorption energy, with the surface already a radical", "definition": "The energy of the adsorbed complex less that of the reactants apart. In that state the surface already has unpaired spins, so the gas isn't merely adsorbed. Only places near the reacting sites were searched.", "eV": {"r²SCAN+rVV10": -1.56, "HSE06-D3(BJ)": -1.42, "rev-vdW-DF2": -1.6, "RPBE": -1.42, "ωB97M-V on a cluster": -1.32}, "agreement": "The slab's 3 methods with dispersion agree on the sign, and span 0.18 eV, or 12% of r²SCAN+rVV10's value. RPBE, without dispersion, has the same sign as r²SCAN+rVV10.", "zero_point_term_to_add_eV": {"r²SCAN+rVV10": 0.05}}, {"quantity": "reaction energy", "definition": "The energy of the products apart less that of the reactants apart. It's negative where the step releases energy. The surface after was relaxed from this path's end, and may not be in its lowest form.", "eV": {"r²SCAN+rVV10": -1.37, "HSE06-D3(BJ)": -1.24, "rev-vdW-DF2": -1.3, "RPBE": -1.4, "ωB97M-V on a cluster": -1.27}, "agreement": "The slab's 3 methods with dispersion agree on the sign, and span 0.13 eV, or 9% of r²SCAN+rVV10's value. RPBE, without dispersion, has the same sign as r²SCAN+rVV10.", "zero_point_term_to_add_eV": {"r²SCAN+rVV10": -0.04}}, {"quantity": "reaction energy to the lowest product found", "definition": "The same equation's energy, to the lowest product of a separate search over sites and conformers, which a learned potential proposed and DFT relaxed. No path to that product was calculated. This case's series take this value. Its route or site, before it relaxed: at the grafted In. In it In112 is bonded to O98, O121, C117 and O104; O121 is bonded to H122 and In112.", "eV": {"r²SCAN+rVV10": -1.53, "HSE06-D3(BJ)": -1.37, "rev-vdW-DF2": -1.49, "RPBE": -1.53}, "agreement": "The slab's 3 methods with dispersion agree on the sign, and span 0.16 eV, or 10% of r²SCAN+rVV10's value. RPBE, without dispersion, has the same sign as r²SCAN+rVV10."}, {"quantity": "reaction energy before anything leaves", "definition": "The energy of the path's end less that of the reactants apart.", "eV": {"r²SCAN+rVV10": -1.67, "HSE06-D3(BJ)": -1.51, "rev-vdW-DF2": -1.6, "RPBE": -1.43, "ωB97M-V on a cluster": -1.54}, "agreement": "The slab's 3 methods with dispersion agree on the sign, and span 0.16 eV, or 10% of r²SCAN+rVV10's value. RPBE, without dispersion, has the same sign as r²SCAN+rVV10.", "zero_point_term_to_add_eV": {"r²SCAN+rVV10": 0.03}}, {"quantity": "desorption energy of what leaves", "definition": "The energy of the products apart less that of the path's end. It includes the surface's relaxation afterwards, and no barrier to it was searched for.", "eV": {"r²SCAN+rVV10": 0.31, "HSE06-D3(BJ)": 0.27, "rev-vdW-DF2": 0.3, "RPBE": 0.03, "ωB97M-V on a cluster": 0.27}, "agreement": "The slab's 3 methods with dispersion agree on the sign, and span 0.04 eV, or 13% of r²SCAN+rVV10's value.", "zero_point_term_to_add_eV": {"r²SCAN+rVV10": -0.07}}], "notes": ["HSE06-D3(BJ)'s exact exchange is on VASP's coarser grid (PRECFOCK = Fast). "], "states": {"about": "All of these are r²SCAN+rVV10's, unless a key names another method. An atom's number is its place in the cell, and a bonded neighbour is any atom within about 1.3 times the sum of the covalent radii, which at a saddle can be a mere contact. Energies count from the surface before the step, with any arriving gas far away. Stiff vibrations are the harmonic ones above 1300 cm⁻¹, of the atoms around the reacting bonds alone. An atom's moment is that within its Voronoi cell. A slab's gap and edges are those of the whole thin slab at its k-points, surface states and underside included, so they aren't the material's own. Where a molecule has no bound empty level, its LUMO is a state of its box. The dipole is the whole cell's, and is positive where its positive end is on top. Bader's charges are from VASP's smooth valence density, in basins that critic2 found, and in tests lay up to 0.23 e from those of our DFT code (about 6% of Si's, and 10% of H's). ", "in_order": [{"state": "the surface before the step", "is": "a minimum", "lengths_Å": {"In112–C117": 2.14}, "bonded_neighbours_Å": {"In112": "O98 2.12, O104 2.44, C113 2.14, C117 2.14", "C117": "H119 1.09, H120 1.09, H118 1.09, In112 2.14"}, "bader_charges_e": {"In112": 1.4, "C117": -0.37}, "gap_eV": {"r²SCAN+rVV10": 5.19, "HSE06-D3(BJ)": 5.89}, "band_edges_from_the_vacuum_eV": {"r²SCAN+rVV10": {"highest_filled": -6.59, "lowest_empty": -1.4}, "HSE06-D3(BJ)": {"highest_filled": -7.14, "lowest_empty": -1.25}}, "dipole_e_Å": 0.17}, {"state": "the arriving gas", "is": "a molecule of HO", "stiff_vibrations_per_cm": [3693], "bonded_neighbours_Å": {"O121": "H122 0.97"}, "bader_charges_e": {"O121": -0.61}, "moments_muB": {"molecule": 1.0, "O121": 0.95}, "homo_lumo_gap_eV": {"r²SCAN+rVV10": 2.33, "HSE06-D3(BJ)": 4.09}}, {"state": "the adsorbed complex", "is": "a minimum off the path, the lowest that was found with the gas whole, which may lie at another site", "energy_eV": -1.56, "lengths_Å": {"O121–In112": 2.06, "O121–H101": 1.76}, "bonded_neighbours_Å": {"H101": "O97 0.98", "In112": "O98 2.02, O121 2.06, C113 2.14, C117 2.50", "O121": "H122 0.96, In112 2.06"}, "bader_charges_e": {"H101": 0.68, "In112": 1.55, "O121": -1.27, "sum over the atoms from the gas": -0.64}, "moments_muB": {"cell": 1.0, "C117": 0.59}, "gap_eV": {"r²SCAN+rVV10": 2.23, "HSE06-D3(BJ)": 2.99}, "dipole_e_Å": 0.76, "other_bonds_since_the_reactants": "O104–In112 parted"}, {"state": "the path's start", "is": "a minimum", "energy_eV": -1.37, "lengths_Å": {"In112–O121": 2.03, "In112–C117": 2.56}, "other_bonds_since_the_reactants": "O104–In112 parted"}, {"state": "the path's end", "is": "a minimum", "energy_eV": -1.67, "lengths_Å": {"In112–O121": 2.05, "In112–C117": 2.76}, "bonded_neighbours_Å": {"In112": "O98 2.02, O121 2.05, O105 2.43, C113 2.14", "C117": "H118 1.08, H119 1.08, H120 1.08", "O121": "H122 0.96, In112 2.05"}, "bader_charges_e": {"In112": 1.65, "C117": -0.19, "O121": -1.27}, "moments_muB": {"cell": 1.0, "C117": 0.67}, "gap_eV": {"r²SCAN+rVV10": 2.9, "HSE06-D3(BJ)": 3.64}, "dipole_e_Å": 0.46, "other_bonds_since_the_reactants": "O105–In112 formed, and O104–In112 parted"}, {"state": "the surface after the step", "is": "a minimum", "lengths_Å": {"In112–O121": 2.04}, "stiff_vibrations_per_cm": [1445, 1454, 3041, 3139, 3148, 3782, 3787], "bonded_neighbours_Å": {"In112": "O98 2.02, O121 2.04, O105 2.35, C113 2.13", "O121": "H122 0.96, In112 2.04"}, "bader_charges_e": {"In112": 1.66, "O121": -1.27}, "gap_eV": {"r²SCAN+rVV10": 5.51, "HSE06-D3(BJ)": 6.41}, "band_edges_from_the_vacuum_eV": {"r²SCAN+rVV10": {"highest_filled": -7.23, "lowest_empty": -1.72}, "HSE06-D3(BJ)": {"highest_filled": -7.97, "lowest_empty": -1.56}}, "dipole_e_Å": 0.29, "other_bonds_since_the_reactants": "O105–In112 formed, and O104–In112 parted"}, {"state": "the leaving gas", "is": "a molecule of CH₃", "stiff_vibrations_per_cm": [1387, 1391, 3104, 3288, 3292], "bonded_neighbours_Å": {"C117": "H118 1.08, H120 1.08, H119 1.08"}, "bader_charges_e": {"C117": -0.1}, "moments_muB": {"molecule": 1.0, "C117": 0.73}, "homo_lumo_gap_eV": {"r²SCAN+rVV10": 3.83, "HSE06-D3(BJ)": 4.4}}]}, "structures": {"about": "Positions in Å of the reacting groups and the atoms that hold them, with the vacuum along +z. The slab is periodic in its plane, so two bonded atoms may be printed a cell apart. The minima and saddles are r²SCAN+rVV10's.", "the path's start": "O98 1.19 11.41 13.81; O105 1.22 14.60 14.18; In112 0.09 11.34 15.53; C113 1.22 11.39 17.34; C117 -0.52 8.86 15.31; H118 0.45 8.51 14.96; H119 -0.80 8.68 16.34; H120 -1.30 9.01 14.57; O121 -1.78 12.06 15.25; H122 -2.32 11.49 14.70", "the path's end": "O98 1.32 11.35 13.78; O105 1.27 14.72 14.25; In112 0.92 12.57 15.34; C113 2.47 13.02 16.74; C117 0.16 10.12 16.34; H118 1.17 9.72 16.26; H119 -0.20 10.47 17.30; H120 -0.54 9.88 15.56; O121 -1.08 13.00 15.42; H122 -1.61 12.20 15.32"}, "notes_on_the_results": {"doubts": ["In the adsorbed complex the surface's own atoms have moments of 1.0 μB in all, where they had almost none. So an electron has already passed, or a bond has opened, and any value that counts from that state isn't from the unreacted gas."]}, "run_times": ["search for the lowest product with the learned potential PET-MAD and D3(BJ), 2 runs (122 to 125 atoms): 471 to 566 s each on 16 vCPUs (AMD EPYC, Intel Xeon).", "first guesses at the step's saddles with the learned potential PET-MAD and D3(BJ) (125 atoms): 348 s on 16 vCPUs (Intel Xeon).", "relaxations with a learned potential, and not DFT (120 atoms): 27 s on one shared H100.", "checks of the proposed structures with the learned potential PET-MAD and D3(BJ) (125 atoms): 53 s on 8 vCPUs (AMD EPYC).", "search for the step's paths with the learned potential PET-MAD and D3(BJ) (122 atoms): 9,093 s on 16 vCPUs (AMD EPYC).", "single points of a molecule or a capped cluster in HSE06-D3(BJ), ωB97M-V, r²SCAN+rVV10, in a triple-zeta basis, in PySCF, 6 runs (2 to 25 atoms): 20 to 838 s each on 8 vCPUs (AMD EPYC, Intel Xeon)."]}